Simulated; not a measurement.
{"formula": "LiMnAsO4", "space_group": "Pnma", "property": "electric field gradients and quadrupole couplings", "method": {"name": "r²SCAN+U (U = 1.7 eV on Mn)", "program": "dft", "known_error": "In our tests on 74 crystals, none a known magnet or with a U, 83 quadrupole couplings lay typically 10% from the measured ones, but small ones can be far off, and in four salts with nearly degenerate d orbitals Fe's Mössbauer splittings were mostly 1.6 to 3 times too large."}, "notes": ["The gradients are for atoms at rest. Vzz is the tensor's principal value of largest size. A coupling is the size of eQVzz/h, for the isotope's tabulated quadrupole moment Q (Stone, IAEA, INDC(NDS)-0833, 2021). A site's number counts its element's sites in the structure's order.", "The gradients are those of the magnetic state, whose order, uneven filling of the orbitals or slight distortion can give a site a gradient or an asymmetry that the structure's symmetry forbids. Where it makes a site's atoms differ, the largest is given. An NQR line leaves out the hyperfine field of that order, which would split it.", "The remaining notes are on the crystal's structure and ground state.", "In our tests on oxides of divalent Mn or Ni, the gap in r²SCAN with a U was mostly too narrow, by up to 1.8 eV.", "r²SCAN+U can choose the wrong magnetic order, or give one to a crystal that really has none."], "values": {"sites": {"Li": {"Vzz_1e21_V_per_m2": 0.07, "asymmetry": 0.8, "isotope": "7Li", "quadrupole_coupling_size_MHz": 0.067, "highest_NQR_line_MHz": 0.037}, "Mn": {"Vzz_1e21_V_per_m2": 3.16, "asymmetry": 0.29, "isotope": "55Mn", "quadrupole_coupling_size_MHz": 25.2, "highest_NQR_line_MHz": 7.43}, "As": {"Vzz_1e21_V_per_m2": -3.68, "asymmetry": 0.52, "Vzz_axis": "towards a neighbouring O", "isotope": "75As", "quadrupole_coupling_size_MHz": 27.7, "highest_NQR_line_MHz": 14.5}, "O1": {"Vzz_1e21_V_per_m2": 12.5, "asymmetry": 0.19, "isotope": "17O", "quadrupole_coupling_size_MHz": 7.72, "highest_NQR_line_MHz": 2.3}, "O2": {"Vzz_1e21_V_per_m2": 13.4, "asymmetry": 0.2, "isotope": "17O", "quadrupole_coupling_size_MHz": 8.32, "highest_NQR_line_MHz": 2.48}, "O3": {"Vzz_1e21_V_per_m2": 11.7, "asymmetry": 0.25, "isotope": "17O", "quadrupole_coupling_size_MHz": 7.22, "highest_NQR_line_MHz": 2.14}}}, "structure": {"cell": {"a": 10.734, "b": 6.164, "c": 4.916}, "sites": [["Li", "4a", 0, 0, 0], ["Mn", "4c", 0.2229, 0.25, 0.484], ["As", "4c", 0.41, 0.25, 0.9249], ["O", "4c", 0.0538, 0.25, 0.7169], ["O", "4c", 0.407, 0.25, 0.2657], ["O", "8d", 0.1639, 0.5358, 0.2753]], "relaxed_in": "r²SCAN+U (U = 1.7 eV on Mn)", "starting_structure": "a calculated one from the Materials Project"}, "ground_state": {"method": "r²SCAN+U", "program": "dft", "energy_above_hull_meV_per_atom": 0, "magnetic_order": "antiferromagnetic"}, "notes_on_the_results": {"notes": ["By Löwdin's projections, As's p orbital along the axis of Vzz holds 0.68 electrons, and the two across it 0.69 each on average. These counts move charge from anions to cations, so they compare only between sites with like neighbours, and to about 0.03 electron. In our tests an imbalance of under 0.2 electron followed the gradient poorly."]}, "run_times": {"this_property": ["r²SCAN+U single point with electric field gradients (28 atoms, 120 k-points, spin-polarised): 44 s on 16 vCPUs (AMD EPYC).", "r²SCAN+U single point (28 atoms, 120 k-points, spin-polarised): 59 s on 16 vCPUs (AMD EPYC).", "Together these used 27 vCPU-minutes."]}}